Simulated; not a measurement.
{"material": "amorphous Ge₃₉Te₃₃Se₂₈", "family": "selector and phase-change alloys", "design": {"base": "Ge", "second": "Te", "second_percent": 33, "third": "Se", "third_percent": 28, "fourth": null, "fourth_percent": 0}, "nominal_atomic_percent": {"Ge": 39.0, "Se": 28.0, "Te": 33.0}, "method": "One cell of this glass, which learned potentials quenched from the melt and DFT then relaxed. One cell's values scatter about the glass's. The melts were cooled under a load, which was chosen to bring six trial glasses near their measured densities. So fast a quench leaves more disorder than a real glass has, and the composition may really crystallise or unmix. VASP then calculated the cells in r²SCAN+rVV10 at one k-point, without spin. A learned potential proposes how the ions follow a strain or a field, and directions in which it slides are pinned. That can leave one cell's modulus a fifth too high. The moduli are Voigt's averages, an upper bound. Neighbours are counted within 0.4 Å of the sum of their covalent radii but not across four-membered rings, and their means are over the atoms. The mean bond length averages each kind of bond's median. The formation energy is from the elements' crystals and molecules, with no correction. The electrons' responses are plain r²SCAN's. The spectrum is of independent electrons on a finer mesh, with the empty bands raised by HSE06's shift. Tauc's line is fitted where α is 100,000 to 400,000 per cm. The index is at 1550 nm, from that spectrum alone. The index leaves out the defects' absorption, below the Tauc gap or under 0.25 eV in r²SCAN. A nearly gapless cell's index can be a fifth from the others'.", "check_against_measurements": {"summary": "Against measurements on chalcogenide films and glasses, this method's mean error, and its root-mean-square error in a change, were: density 3% low and 4% (32 cases, and 1 with no value); Young's modulus 14% low and 20% (32 cases); index 7% high and 11% (18 cases); dielectric constant κ 4% high and 24% (8 cases, and 2 with no value); Tauc gap 22% low and 29% (27 cases). Over amorphous materials of all sorts, they were 1% high and 2% for 50 bond lengths, and 1% high and 13% for 53 coordination numbers. Between like materials the Tauc gap did no better than predicting no change. There were too few cases to judge dielectric constant κ. No formation energy or thermal conductivity was compared.", "properties": {"density": {"bar": "met", "least_change_taken_as_resolved": "10%"}, "Young's modulus": {"bar": "missed, with an error in a change of 20%, against a bar of 13% and 44% for predicting no change", "least_change_taken_as_resolved": "22%"}, "refractive index": {"bar": "missed, with an error in a change of 11%, against a bar of 3.5% and 22% for predicting no change", "least_change_taken_as_resolved": "13%"}, "mean bond length": {"bar": "missed, with an error in a change of 2.7% among films, against a bar of 2% and 22% for predicting no change", "least_change_taken_as_resolved": "4%"}, "mean coordination number": {"bar": "missed, with an error in a change of 13% (15% among films), against a bar of 10% and 69% for predicting no change", "least_change_taken_as_resolved": "17%"}}, "failed": {"Tauc gap, between like materials": "an error in a change of 29%, against a bar of 9% and 24% for predicting no change"}}, "atoms_in_the_cell": {"Ge": 39, "Se": 28, "Te": 33}, "density_g_per_cm3": 5.063, "youngs_modulus_gpa": 24.857, "mean_coordination": 2.7, "mean_bond_length_angstrom": 2.533, "formation_energy_ev_per_atom": -0.067, "static_dielectric_constant": 19.887, "refractive_index": 3.824, "tauc_gap_ev": 0.7, "bulk_modulus_gpa": 17.689, "shear_modulus_gpa": 9.819, "electronic_dielectric_constant": 11.759, "hse06_gap_between_levels_at_gamma_ev": 0.721, "failures": [], "structure_from_the_learned_potential": {"cubic_cell_side_angstrom": 14.511, "positions_angstrom": {"Ge": [[4.438, 8.7, 4.327], [6.565, 1.509, 9.935], [7.822, 13.23, 3.341], [1.912, 4.886, 9.152], [9.722, 7.566, 11.76], [9.145, 1.219, 11.641], [12.578, 8.611, 13.874], [12.984, 0.28, 0.664], [12.488, 3.399, 7.019], [1.113, 2.479, 2.086], [10.753, 7.293, 0.55], [14.19, 2.375, 10.227], [10.31, 14.207, 3.297], [6.8, 4.298, 12.643], [4.066, 12.62, 13.065], [14.044, 9.136, 9.654], [8.795, 8.807, 3.164], [9.318, 10.865, 0.327], [7.951, 10.608, 6.509], [5.363, 5.032, 8.467], [0.734, 9.224, 1.95], [12.433, 7.904, 3.37], [0.968, 9.899, 4.581], [7.568, 14.13, 6.817], [4.182, 3.533, 0.945], [10.161, 8.908, 8.5], [1.259, 9.835, 13.009], [12.886, 14.203, 4.115], [12.812, 0.929, 11.633], [2.006, 2.952, 7.443], [3.921, 10.79, 1.13], [2.84, 7.385, 7.136], [6.398, 7.992, 9.867], [6.744, 6.676, 5.736], [5.891, 12.153, 0.167], [0.27, 1.414, 4.2], [11.822, 10.466, 5.755], [2.595, 11.988, 10.271], [9.857, 2.504, 5.471]], "Se": [[10.599, 6.877, 9.659], [12.563, 3.886, 9.316], [2.294, 7.633, 4.511], [7.577, 10.975, 2.458], [3.771, 6.343, 9.71], [6.24, 3.261, 2.15], [2.278, 12.243, 0.131], [6.227, 13.088, 5.179], [8.626, 8.392, 0.645], [0.525, 6.351, 7.973], [13.839, 10.458, 0.221], [4.764, 3.001, 9.564], [4.516, 4.689, 13.427], [14.077, 14.166, 13.174], [14.22, 13.482, 2.185], [9.556, 8.547, 6.234], [5.465, 8.75, 6.485], [12.01, 10.392, 8.51], [14.114, 7.106, 1.905], [13.385, 8.358, 5.505], [7.463, 6.006, 8.706], [8.774, 2.206, 9.497], [11.569, 1.237, 6.596], [9.916, 2.087, 3.157], [7.491, 11.348, 13.185], [10.54, 5.825, 13.192], [7.391, 7.573, 12.088], [4.714, 5.098, 6.198]], "Te": [[4.18, 10.401, 11.577], [3.124, 14.318, 11.313], [10.744, 5.985, 2.835], [7.99, 4.255, 0.549], [11.372, 10.203, 2.819], [3.757, 11.165, 3.713], [8.035, 10.168, 9.327], [7.425, 2.184, 6.28], [6.0, 7.228, 2.974], [6.275, 14.345, 1.494], [9.798, 12.792, 6.855], [14.283, 7.423, 12.374], [0.21, 3.796, 5.602], [6.023, 13.705, 8.888], [2.36, 4.764, 2.352], [3.804, 2.088, 5.72], [11.722, 13.996, 9.792], [10.585, 4.932, 6.116], [0.792, 0.854, 8.423], [2.179, 14.436, 5.209], [10.85, 9.898, 12.297], [10.504, 13.957, 0.679], [6.693, 1.362, 12.585], [3.162, 11.881, 7.748], [13.275, 2.867, 1.008], [11.081, 2.465, 12.812], [1.394, 9.761, 7.585], [2.905, 8.405, 0.604], [2.918, 1.255, 0.666], [13.837, 12.463, 5.811], [1.381, 3.86, 11.45], [9.655, 13.203, 11.4], [0.098, 11.526, 10.86]]}}, "structure_relaxed_by_dft": {"cubic_cell_side_angstrom": 14.479, "positions_angstrom": {"Ge": [[4.348, 8.634, 4.25], [6.553, 1.603, 9.904], [7.885, 13.094, 3.337], [1.896, 4.859, 9.164], [9.668, 7.577, 11.724], [9.116, 1.204, 11.674], [12.6, 8.553, 13.852], [12.975, 0.24, 0.745], [12.488, 3.427, 7.089], [1.202, 2.406, 2.141], [10.775, 7.197, 0.506], [14.157, 2.35, 10.287], [10.317, 14.146, 3.399], [6.769, 4.354, 12.588], [4.037, 12.613, 12.962], [13.962, 9.155, 9.579], [8.946, 8.75, 3.168], [9.252, 10.765, 0.273], [7.759, 10.527, 6.389], [5.304, 5.082, 8.406], [0.833, 9.207, 1.891], [12.458, 7.881, 3.364], [0.935, 9.918, 4.527], [7.528, 14.219, 6.768], [4.283, 3.561, 1.023], [10.031, 8.909, 8.422], [1.269, 9.832, 12.855], [12.867, 14.138, 4.225], [12.791, 0.869, 11.677], [2.039, 2.924, 7.45], [3.96, 10.735, 1.041], [2.721, 7.388, 7.119], [6.333, 7.975, 9.779], [6.658, 6.557, 5.564], [5.901, 12.132, 0.055], [0.285, 1.393, 4.253], [11.73, 10.405, 5.774], [2.646, 12.042, 10.125], [9.845, 2.577, 5.534]], "Se": [[10.579, 6.932, 9.619], [12.538, 3.902, 9.397], [2.159, 7.638, 4.504], [7.525, 10.824, 2.633], [3.719, 6.384, 9.702], [6.383, 3.239, 2.137], [2.288, 12.21, 0.111], [6.186, 13.264, 5.071], [8.637, 8.299, 0.665], [0.474, 6.34, 7.98], [13.871, 10.43, 0.168], [4.747, 3.105, 9.63], [4.525, 4.76, 13.482], [14.017, 14.009, 13.22], [14.155, 13.359, 2.29], [9.392, 8.524, 6.152], [5.464, 8.691, 6.374], [11.881, 10.399, 8.484], [14.122, 7.091, 1.87], [13.304, 8.312, 5.553], [7.431, 6.016, 8.615], [8.803, 2.246, 9.537], [11.512, 1.276, 6.685], [9.89, 2.039, 3.232], [7.424, 11.149, 13.071], [10.509, 5.774, 13.062], [7.335, 7.581, 12.007], [4.597, 5.031, 6.148]], "Te": [[4.167, 10.402, 11.486], [3.111, 14.366, 11.259], [10.791, 5.921, 2.835], [8.067, 4.302, 0.496], [11.359, 10.165, 2.738], [3.622, 11.095, 3.642], [7.912, 10.201, 9.247], [7.397, 2.337, 6.343], [5.819, 7.105, 2.864], [6.471, 14.253, 1.412], [9.731, 12.87, 6.711], [14.22, 7.46, 12.157], [0.209, 3.819, 5.606], [6.054, 13.726, 8.883], [2.44, 4.685, 2.5], [3.774, 1.911, 5.77], [11.658, 13.983, 9.788], [10.627, 5.012, 6.156], [0.71, 0.859, 8.411], [2.035, 14.249, 5.409], [10.82, 9.892, 12.368], [10.492, 13.947, 0.755], [6.622, 1.406, 12.543], [3.487, 11.808, 7.651], [13.331, 2.837, 1.062], [11.083, 2.424, 12.87], [1.469, 9.875, 7.515], [2.938, 8.369, 0.44], [3.069, 1.243, 0.724], [13.684, 12.429, 6.025], [1.41, 3.819, 11.494], [9.614, 13.15, 11.4], [0.126, 11.609, 10.689]]}}, "run_times": ["melt and quench on a learned NEP in LAMMPS, and an anneal on PET-MAD-S 1.6, 6 runs (100 atoms): 1,292 to 1,329 s each on 4 vCPUs (AMD EPYC).", "r²SCAN+rVV10 relaxation in VASP, 6 runs (100 atoms): 443 to 933 s each on 16 vCPUs (AMD EPYC, Intel Xeon).", "r²SCAN response to a field in VASP, 4 runs (100 atoms): 1,402 to 2,676 s each on 16 vCPUs (AMD EPYC, Intel Xeon).", "r²SCAN+rVV10 force constants in VASP, 4 runs (100 atoms): 388 to 772 s each on 16 vCPUs (AMD EPYC, Intel Xeon).", "r²SCAN+rVV10 elastic constants in VASP, 6 runs (100 atoms): 545 to 887 s each on 16 vCPUs (AMD EPYC, Intel Xeon).", "HSE06 levels in VASP, 4 runs (100 atoms): 149 to 230 s each on 16 vCPUs (AMD EPYC, Intel Xeon).", "r²SCAN optical spectrum in VASP, 4 runs (100 atoms): 334 to 633 s each on 16 vCPUs (AMD EPYC, Intel Xeon)."]}